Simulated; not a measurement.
{"step": "N2O* → NO* + N*", "covered_by": "Me-amd*, 4 in the cell, or 2.5 a nm²", "abbreviations": {"Me-amd": "N,N'-dimethylacetamidinate, C4H9N2"}, "face": "Rh(111)", "about": "Part of a network of reactions for the thermal atomic layer deposition of Rh on itself. The slab was cut from the crystal at rev-vdW-DF2's lattice (a = 3.811 Å), and is 6.6 Å thick, with its lowest 50% of atoms held. In rev-vdW-DF2's tests of this slab with Cl, CO and an adatom, a finer k-mesh than the energies' moved an energy of adsorption by up to 0.01 eV (0.6%), a wider cell (where the site was the same) by 0.04 eV (2.1%), and more held layers by 0.06 eV (3.0%), where the percentages are of those energies' mean size. The clean slab has no moment in rev-vdW-DF2, but r²SCAN+rVV10 has a magnetic state that is 3 meV an atom lower, which isn't used.", "method": "Plane-wave PAW DFT in our DFT code. rev-vdW-DF2 made the structures and vibrations, from starts that learned potentials proposed, and r²SCAN+rVV10, optB88-vdW and RPBE are single points on those structures. optB88-vdW is close kin to rev-vdW-DF2, so their agreement shows little. RPBE has no dispersion, so it binds large fragments too weakly, to the slab and to each other. A star marks what is adsorbed. Energies are electronic, with no zero-point energy unless they say so. PET-MAD ran with D3 dispersion. The slab is Rh100, with its lowest 50 atoms held, in a cell of 1.57 nm² by 25 Å, with a dipole correction. Its k-mesh is 2×2 shifted for structures and 3×3 for energies, which are extrapolated from a Gaussian smearing of 0.2 eV. Each energy had a search for lower electronic states. rev-vdW-DF2's also tested for a magnet, and the other methods have spin only where it found one. In a bond or a structure the slab's atoms are marked (s) and the layer's (l), and z is from the slab's highest atom under the layer alone. Atoms count as bonded within 1.22 times the sum of their covalent radii plus 0.1 Å, and hollows of different stacking aren't told apart. Wavenumbers are with the slab held still, so by the reduced mass the stretch of a bond to one of its atoms is too low, by up to about half where that atom is much the lighter. The layer is held still too, so the stretch of a heavy atom's bond to one of its light atoms can be several times too low. The layer's copies are spectators, and whatever the equation names is added to them. Every structure has that same count, which stay whole on the slab but are arranged anew, and its energy is taken against the layer alone, as its own search arranged it, which needn't be the lowest way. What is added can squeeze the spectators into the rest of a small cell, which can cost more than on a wide face at this coverage. Only a metal atom that is added, bare or in a complex, may bond to spectators, and not if one of its ligands is their like. Any other bond to one counts as another species, and so as another step. Whether such a layer would form, or last at a process's temperature, isn't tested here. Each reactant and product is at its lowest found, in a cell of its own with the whole layer. But N2O* was sought by landing the free molecule, so a lower form may lie behind a barrier. A path may pass through such a form, and the values still count from the given one.", "the_layer_alone_in_rev-vdW-DF2": {"copies_by_their_bonds": {"N to 1 Rh (×2)": 4}}, "search": "The learned potential PET-MAD began 18 scans and 40 guesses with the bonds half made, tried tops in 64 further arrangements of the spectators, and refined the lowest. DFT tried 3 of its lowest paths, and a lower one may exist. Moves between sites, of the spectators too, are taken to be faster than the step.", "known_errors": ["Against 15 barriers of small molecules on Ru, Rh, Ir and NiAl, derived from measurements (three are those of functionals that match molecular beams, one of them RPBE), the mean absolute error was 0.41 eV (46% of the mean size) in rev-vdW-DF2, 0.50 (55%) in r²SCAN+rVV10, 0.35 (39%) in optB88-vdW and 0.16 (18%) in RPBE. On average rev-vdW-DF2 put the 7 from the gas 0.56 eV (77%) too low, the 5 splittings on the surface 0.29 eV (31%) too low and the 3 recombinations 0.28 eV (22%) too high. In rev-vdW-DF2, 29 differences between them of over 0.2 eV (0.87 on average) were 58% off, and 86% had the right sign. So rev-vdW-DF2 missed our pass mark (0.2 eV and 25%, with differences under 50% off and 85% right in sign). RPBE met it. Trends between faces are barely tested. No measured case had a halogen, a precursor or a large ligand, or was on Mo or a silicide.", "That check is of clean faces. Among spectators only two values were checked, water's binding among O on Ru and CO's barrier to burning among O on Rh (with 0.44 of a layer, against the measured 0.5), and the mean absolute error was 0.18 eV (20% of the mean size) in rev-vdW-DF2, 0.33 (37%) in r²SCAN+rVV10, 0.18 (21%) in optB88-vdW and 0.27 (30%) in RPBE. These are too few for a pass.", "A lower arrangement may exist. A fragment that is no step's reactant has seldom had such a start.", "Of 161 random states and tops on covered faces, a search twice as long from another seed found one lower by over 0.1 eV for 29 (18%), by 1.12 eV at most, and only a higher one for 25. It found one for 1 of the 2 that had none.", "In 14 random cases with no spin in the narrower cells, VASP's r²SCAN+rVV10 gave the saddles' heights over their two ends within 0.008 eV of this program's on average (1.0% of their mean size), and 0.04 eV at worst."], "outcome": "The top is a saddle that was converged on DFT's forces, with a negative curvature along its mode. DFT relaxations from its two sides gave the structures before and after it. Those could stop at 0.05 eV/Å, so either may be a shelf and no true minimum.", "top_above_the_reactants_eV": {"covered": {"rev-vdW-DF2": 0.22, "r²SCAN+rVV10": 0.21, "optB88-vdW": 0.3, "RPBE": 0.35, "range": "0.14 eV, 52% of their mean size (0.09 eV without RPBE)"}, "clean": {"rev-vdW-DF2": 0.2, "r²SCAN+rVV10": 0.16, "optB88-vdW": 0.19, "RPBE": 0.37}}, "top_above_the_free_molecule_eV": {"covered": {"rev-vdW-DF2": -0.67, "r²SCAN+rVV10": -0.88, "optB88-vdW": -0.69, "RPBE": 0.56, "range": "1.44 eV, 206% of their mean size (0.21 eV without RPBE)", "signs": "differ, but only by RPBE's"}, "clean": {"rev-vdW-DF2": -0.4, "r²SCAN+rVV10": -0.63, "optB88-vdW": -0.38, "RPBE": 0.59}}, "top_above_the_products_eV": {"covered": {"rev-vdW-DF2": 2.09, "r²SCAN+rVV10": 2.21, "optB88-vdW": 2.03, "RPBE": 2.06, "range": "0.18 eV, 9% of their mean size (0.18 eV without RPBE)"}, "clean": {"rev-vdW-DF2": 2.1, "r²SCAN+rVV10": 2.21, "optB88-vdW": 2.06, "RPBE": 2.11}}, "reaction_energy_eV": {"covered": {"rev-vdW-DF2": -1.86, "r²SCAN+rVV10": -2.0, "optB88-vdW": -1.73, "RPBE": -1.71, "range": "0.29 eV, 16% of their mean size (0.27 eV without RPBE)", "signs": "agree"}, "clean": {"rev-vdW-DF2": -1.91, "r²SCAN+rVV10": -2.05, "optB88-vdW": -1.86, "RPBE": -1.74}}, "rise_of_the_top_from_the_clean_face_eV": {"rev-vdW-DF2": -0.27, "r²SCAN+rVV10": -0.24, "optB88-vdW": -0.31, "RPBE": -0.03, "range": "0.28 eV, 132% of their mean size (0.07 eV without RPBE)", "signs": "too near zero to tell"}, "entrance": "PET-MAD pressed the molecule through the layer onto the slab and lifted it off in several ways, and DFT relaxed only the highest point of the lowest one or two, with the height of its centre held and springs that keep its bonds from stretching far, which can raise it. A point whose layer then moved by over 0.8 Å is passed over, so the easiest way in may be lower. It lay 6.2 Å from the slab, and at -0.12 eV against the free molecule in rev-vdW-DF2. So no clear barrier over the gas was seen, but the potential may hide one further in. The layer moved by up to 0.3 Å in that relaxation, so a point further in may lie higher.", "rates": {"about": "By transition-state theory, at kT/h over the highest in free energy of the top and the two sides, with no tunnelling, diffusion or count of equivalent paths. Where two fragments meet, a constant is per site, and is to be multiplied by both coverages. The adsorbate's atoms vibrate harmonically on a rigid slab, with imaginary modes and those under 50 cm⁻¹ raised to that, which understates the entropy of what is loosely bound. They leave out the layer's own vibrations and the entropy of its arrangements.", "°C": [200, 300, 400], "forward": {"rev-vdW-DF2_zero_point_change_to_the_top_eV": -0.04, "rev-vdW-DF2_prefactor_over_the_top_at_300_°C_per_s": "2.0e+12", "log10_rate_constant_per_s": {"rev-vdW-DF2": [10.3, 10.7, 11.0], "r²SCAN+rVV10": [10.5, 10.8, 11.0], "optB88-vdW": [9.5, 10.0, 10.4], "RPBE": [9.0, 9.6, 10.0], "range": [1.5, 1.2, 1.0], "range_without_RPBE": [1.0, 0.8, 0.6]}}, "backward": {"rev-vdW-DF2_zero_point_change_to_the_top_eV": -0.04, "rev-vdW-DF2_prefactor_over_the_top_at_300_°C_per_s": "7.8e+12", "log10_rate_constant_per_s": {"rev-vdW-DF2": [-8.9, -5.1, -2.4], "r²SCAN+rVV10": [-10.3, -6.2, -3.3], "optB88-vdW": [-8.3, -4.6, -1.9], "RPBE": [-8.6, -4.9, -2.2], "range": [2.0, 1.6, 1.4], "range_without_RPBE": [2.0, 1.6, 1.4]}}, "from_the_gas": {"about": "Of an ideal gas that is trapped at every collision, and then either leaves or takes this step, on 15 sites a nm². It assumes a free way to where the path begins, which may be a ready hole in the layer, so the real chance may be orders of magnitude lower.", "collisions_per_site_and_s_at_10_Pa": [12000.0, 11000.0, 10000.0], "log10_chance_per_collision_if_the_way_in_is_free": {"rev-vdW-DF2": [0.0, 0.0, 0.0], "r²SCAN+rVV10": [0.0, 0.0, 0.0], "optB88-vdW": [0.0, 0.0, 0.0], "RPBE": [-9.6, -8.5, -7.8], "range": [9.6, 8.5, 7.8], "range_without_RPBE": [0.0, 0.0, 0.0]}}}, "in_rev-vdW-DF2": {"apart": {"N2O*": "N to 1 Rh; O to 1 Rh", "N*": "N to 3 Rh", "NO*": "N to 3 Rh"}, "along_the_path": {"before": {"eV_against_the_top_on_the_structures_mesh": -0.17, "parting_N1–N2_Å": 1.34, "bonded": "N to 3 Rh; N to 1 Rh; O to 1 Rh"}, "top": {"eV_against_the_top_on_the_structures_mesh": 0.0, "parting_N1–N2_Å": 1.69, "bonded": "N to 3 Rh; N to 1 Rh; O to 1 Rh"}, "after": {"eV_against_the_top_on_the_structures_mesh": -1.01, "parting_N1–N2_Å": 2.97, "bonded": "N to 3 Rh; N to 2 Rh; O to 1 Rh"}}, "at_the_top": {"bonds_to_the_slab_Å": {"N1–Rh(s)": [1.92, 2.01, 2.06], "N2–Rh(s)": [2.08], "O3–Rh(s)": [2.17]}, "own_bonds_Å": {"N1–N2": 1.69, "N2–O3": 1.27}, "bader_charge_e": -1.07, "bader_charges_e": {"N1": -0.61, "N2": 0.08, "O3": -0.54}, "work_function_eV": {"the_layer_alone": 3.09, "with_it": 3.22}, "wavenumbers_cm-1": "305i 174 204 279 359 453 499 611 1121", "to_the_nearest_spectators_Å": ["O3–H(l) 3.05", "N1–H(l) 3.15", "O3–C(l) 3.19"], "structure_Å": "N1 0.00 0.00 1.16; N2 0.97 1.13 1.95; O3 0.39 2.26 1.98; Rh(s) 0.14 -1.62 -0.03; Rh(s) -1.29 0.69 -0.09; Rh(s) 1.52 0.75 -0.01; Rh(s) 0.14 3.02 -0.04; H(l) -2.28 1.26 3.07; H(l) -1.01 -2.25 3.11; C(l) 0.17 5.36 2.68"}}, "notes": ["Some of the clean face's values are from a cell of another width.", "In RPBE the reactant lies above the free molecule at this structure, so barriers and rates from that state mean little there."], "run_times": ["a search for a fragment's layers with the learned potential PET-MAD (220 atoms): 6,507 s on 16 vCPUs (AMD EPYC).", "anneals by molecular dynamics, and relaxations with a learned potential, and not DFT (160 atoms): 91 s on one shared H100.", "relaxations with a learned potential, and not DFT (160 atoms): 2 s on one shared H100.", "rev-vdW-DF2 relaxation of a slab in our DFT code, 4 runs (160 atoms): 304 to 665 s each on 16 vCPUs (AMD EPYC).", "rev-vdW-DF2 single point on a slab in our DFT code, with a search for lower electronic states, 3 runs (160 to 163 atoms): 145 to 1,406 s each on 16 vCPUs (AMD EPYC, Intel Xeon).", "a search for a fragment's poses with the learned potential PET-MAD (103 atoms): 685 s on 16 vCPUs (AMD EPYC).", "a search for a step's saddles with the learned potential PET-MAD, 2 runs (103 to 163 atoms): 1,071 to 1,265 s each on 16 vCPUs (AMD EPYC).", "a search for a fragment's poses among spectators with the learned potential PET-MAD (163 atoms): 1,975 s on 16 vCPUs (Intel Xeon).", "rev-vdW-DF2 search for a saddle and its ends in our DFT code, with the learned potential PET-MAD choosing the steps (163 atoms): 2,896 s on 16 vCPUs (Intel Xeon).", "r²SCAN+rVV10 single point on a slab in our DFT code, with a search for lower electronic states, 2 runs (160 to 163 atoms): 421 to 426 s each on 16 vCPUs (AMD EPYC).", "optB88-vdW single point on a slab in our DFT code, with a search for lower electronic states, 2 runs (160 to 163 atoms): 123 to 161 s each on 16 vCPUs (AMD EPYC, Intel Xeon).", "RPBE single point on a slab in our DFT code, with a search for lower electronic states, 2 runs (160 to 163 atoms): 142 to 175 s each on 16 vCPUs (AMD EPYC, Intel Xeon).", "rev-vdW-DF2 force constants of an adsorbate by finite differences in our DFT code (163 atoms): 1,186 s on 16 vCPUs (Intel Xeon)."]}